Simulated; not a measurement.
{"material": "amorphous SiO₂/largely crystalline HfO₂ with an oxide layer of 50% Ce and 50% Nb", "family": "dipole layers between amorphous silica and largely crystalline hafnia", "design": {"dopant": "Nb", "codopant": "Ce", "share": 50}, "added_cations_1e14_per_cm2": {"Ce": 3.63, "Nb": 3.63}, "method": "Learned potentials made this structure. NEP89 quenched the two films, and PET-MAD relaxed them, and then, with every mass set to 25 u, melted the middle of the stack at 5000 K, held it at 3200 K for 4.5 ps, cooled it to 1400 K in 9 ps and then to 100 K, and relaxed it. r²SCAN at 500 eV (PAW, Γ point, dipole correction) then relaxed it for up to 12 steps, towards 0.12 eV/Å. Atoms tagged 0 stayed where the potentials put them, and those tagged 2 moved as one body. The undoped stacks' and crystalline oxides' values were calculated beforehand in the DFT code, with the same PAW files. A threshold shift is the vacuum step of a blank, which is the same stack with a layer of HfO₂, less this stack's.", "check_against_measurements": "This method missed its check: for six elements, differences between mean shifts were 0.32 V off, where 0.25 was allowed and predicting no change gives 0.44. That supports a large change's direction, and not its size. The other quantities are unchecked. No measured shift was compared for Ce. No measured shift was compared for Nb.", "limits": "There is no silicon channel, gate metal or fixed charge, and the layer was put at the interface by hand. The potentials have no explicit long-range electrostatics. PET-MAD's energies favour large dipoles more than r²SCAN's do, so it probably exaggerates differences between layers. The slab's free faces can set its gap. The melt's height is fixed by an assumed volume for each oxide, which the added thickness mostly repeats.", "note": "This is one small glass. Its step scatters from glass to glass by 0.6 to 1.2 V, depending on the layer, so only the mean of many is a prediction. A state's shares are as the DFT code divides it among the atoms, and another division would give other shares.", "zero_of_the_shifts": "The blank only adds HfO₂ to HfO₂, which should shift nothing, yet its vacuum step lies 0.26 ± 0.05 V from that of the stack with no layer, for an unknown cause. So the zero of these shifts is unsure by about that much, and those from the blank were mostly more negative than the measured ones.", "threshold_shift_of_all_cells_V": {"mean": -0.477, "standard_error": 0.052, "cells": 123, "mean_from_the_stack_with_no_layer": -0.204}, "r2SCAN": {"vacuum_step_hafnia_less_silica_eV": -0.876, "slab_gap_eV": 1.28, "highest_filled_state_shares": {"O": 0.95, "Si": 0.0, "Hf": 0.05, "Nb": 0.0, "Ce": 0.0}, "lowest_empty_state_shares": {"O": 0.03, "Si": 0.0, "Hf": 0.0, "Nb": 0.0, "Ce": 0.96}, "threshold_shift_V": -0.751, "largest_force_left_eV_per_angstrom": 1.379, "dopants": {"Ce": {"effective_coordination_number": 5.18, "oxygen_bond_angstrom": 2.239, "share_of_its_oxygens_on_Si": 0.41, "share_of_its_oxygens_on_Hf": 0.29}, "Nb": {"effective_coordination_number": 4.67, "oxygen_bond_angstrom": 1.92, "share_of_its_oxygens_on_Si": 0.06, "share_of_its_oxygens_on_Hf": 0.53}}, "Si_O_Si_bridges": 44, "oxygens_on_one_Si": 8, "O_O_bonds": 0}, "structure_from_the_learned_potentials": {"cell_angstrom": [10.5, 10.5, 30.0], "elements": "O O O Si O Si Si Si O O O O O O Si O Si Si O O O O O O Si O Si O O Si Si Si O Si O O O Si Si O O O O O O O O Si O O O Si O Si O O O O O O Si O Si O Si O Si O Si O Si O O O O O O O Hf O O O O O O Hf Hf Hf O Hf O Hf O O Hf O O O O O O O O O O Hf O O Hf O O O O Hf O Hf Hf O O O O Hf O Hf O O Hf O O O Hf Hf O O Hf Hf Hf Hf O Hf Hf O O Hf Nb O O Nb Ce O O O Nb Ce O Ce O O O Nb O O O O O Ce O O O O", "tags": "10100011111111100111100011000101010111110011101110101110000000100111000011211211212212221111122212121121122211221111222221211221111121222221222111111111111111111111111111", "positions_angstrom": [[7.76, 5.04, 12.913], [4.009, 0.845, 6.0], [1.358, 3.03, 12.661], [4.506, 9.771, 6.115], [3.148, 3.468, 6.468], [2.521, 4.906, 7.064], [3.081, 4.858, 10.033], [9.063, 3.008, 9.552], [6.543, 6.248, 11.116], [8.129, 2.332, 13.145], [7.511, 10.399, 11.748], [0.607, 7.306, 13.072], [4.027, 6.021, 10.634], [9.951, 9.498, 12.245], [4.93, 3.3, 13.764], [4.399, 2.02, 8.36], [7.486, 9.611, 6.307], [4.994, 2.92, 9.604], [3.559, 4.095, 13.392], [1.585, 4.889, 10.602], [7.918, 7.827, 12.54], [7.993, 0.663, 6.165], [10.472, 0.589, 6.55], [8.596, 8.468, 5.892], [6.992, 6.463, 12.648], [5.722, 4.432, 9.353], [9.773, 7.464, 6.448], [3.448, 8.718, 5.404], [9.188, 4.302, 8.578], [2.076, 3.712, 13.962], [3.411, 1.947, 7.063], [7.515, 3.554, 12.282], [0.634, 7.739, 5.559], [0.629, 3.911, 11.504], [2.069, 1.305, 7.721], [8.974, 10.122, 14.732], [2.126, 9.37, 12.57], [8.502, 9.07, 11.662], [0.113, 5.897, 13.656], [7.96, 3.349, 10.708], [2.666, 6.396, 6.356], [0.243, 10.16, 8.946], [8.775, 8.69, 10.099], [5.88, 1.786, 10.386], [10.211, 4.956, 12.36], [9.349, 5.873, 6.375], [5.684, 9.729, 10.056], [0.804, 8.583, 12.101], [0.791, 8.113, 10.512], [8.902, 1.745, 8.444], [5.105, 0.196, 12.46], [9.834, 4.478, 7.089], [3.643, 3.372, 10.397], [5.99, 0.343, 11.142], [10.416, 2.895, 10.459], [1.863, 9.152, 7.244], [10.144, 7.732, 8.025], [6.03, 9.548, 5.534], [9.42, 3.087, 6.284], [0.948, 4.583, 7.238], [9.185, 1.55, 6.843], [3.348, 5.159, 8.421], [5.507, 6.034, 9.931], [7.209, 9.273, 7.87], [2.166, 7.961, 6.13], [4.659, 0.504, 17.114], [10.248, 8.656, 9.374], [7.64, 2.462, 15.796], [1.078, 0.036, 7.606], [4.611, 9.432, 7.713], [5.838, 8.989, 8.668], [5.655, 7.423, 9.056], [0.825, 9.649, 19.003], [5.982, 6.103, 19.103], [1.832, 4.368, 24.544], [5.944, 4.226, 20.912], [8.55, 0.911, 20.609], [4.271, 0.859, 24.593], [10.05, 0.88, 19.227], [8.479, 4.442, 20.396], [1.867, 2.621, 22.587], [8.539, 7.915, 20.685], [1.831, 0.868, 24.54], [7.083, 7.862, 24.544], [10.202, 0.619, 17.118], [5.708, 4.362, 23.07], [0.46, 4.364, 23.068], [8.376, 6.111, 24.168], [0.712, 4.425, 20.951], [7.199, 2.562, 20.415], [3.227, 4.336, 20.737], [2.096, 6.126, 20.519], [5.171, 7.769, 17.125], [4.273, 4.361, 24.594], [5.708, 0.86, 23.071], [9.521, 0.864, 24.596], [10.44, 8.209, 16.965], [1.869, 9.612, 22.586], [3.192, 8.996, 18.501], [9.524, 4.363, 24.594], [7.134, 5.351, 16.528], [0.747, 7.854, 20.932], [9.84, 2.616, 22.778], [3.446, 2.798, 18.721], [7.835, 8.048, 16.411], [8.375, 9.611, 24.169], [9.845, 9.616, 22.78], [4.592, 2.611, 22.78], [7.333, 9.708, 20.455], [6.224, 3.197, 18.469], [7.118, 6.113, 22.585], [9.843, 6.113, 22.775], [3.314, 7.909, 20.827], [2.02, 8.877, 16.884], [6.013, 7.892, 20.959], [10.11, 4.358, 19.215], [8.374, 2.613, 24.171], [4.593, 9.61, 22.778], [7.119, 9.607, 22.587], [7.083, 4.365, 24.541], [1.833, 7.862, 24.538], [4.598, 4.49, 19.221], [1.869, 6.11, 22.582], [10.041, 7.957, 19.285], [5.435, 4.051, 15.093], [4.593, 6.11, 22.778], [0.457, 0.866, 23.071], [6.092, 0.918, 20.893], [3.25, 0.808, 20.532], [9.419, 4.465, 17.198], [2.256, 9.641, 20.475], [2.239, 2.507, 20.462], [9.525, 7.861, 24.59], [8.634, 2.518, 18.689], [0.46, 7.862, 23.066], [5.711, 7.86, 23.071], [3.124, 6.11, 24.166], [3.123, 2.612, 24.169], [4.273, 7.86, 24.594], [7.399, 6.205, 20.474], [3.124, 9.609, 24.168], [7.117, 2.611, 22.588], [7.08, 0.861, 24.541], [4.715, 7.774, 19.295], [8.661, 6.414, 16.57], [8.695, 6.508, 18.572], [2.367, 10.413, 15.728], [5.802, 9.606, 16.921], [3.859, 2.526, 16.632], [2.21, 2.825, 15.284], [4.736, 1.792, 14.411], [5.883, 3.364, 12.463], [7.712, 3.493, 17.212], [7.177, 0.77, 14.236], [5.872, 6.667, 13.797], [4.785, 6.156, 15.623], [0.714, 2.641, 19.049], [4.178, 4.699, 17.11], [0.735, 0.858, 20.931], [9.144, 9.766, 16.535], [0.679, 6.128, 19.004], [3.447, 6.174, 19.011], [3.0, 7.823, 15.56], [5.646, 9.616, 14.952], [9.524, 6.156, 14.851], [3.578, 9.986, 14.017], [7.395, 0.134, 16.707], [1.362, 5.119, 14.343], [8.793, 9.618, 18.787], [6.081, 9.388, 18.892]]}, "structure_after_r2SCAN": {"cell_angstrom": [10.5, 10.5, 30.0], "elements": "O O O Si O Si Si Si O O O O O O Si O Si Si O O O O O O Si O Si O O Si Si Si O Si O O O Si Si O O O O O O O O Si O O O Si O Si O O O O O O Si O Si O Si O Si O Si O Si O O O O O O O Hf O O O O O O Hf Hf Hf O Hf O Hf O O Hf O O O O O O O O O O Hf O O Hf O O O O Hf O Hf Hf O O O O Hf O Hf O O Hf O O O Hf Hf O O Hf Hf Hf Hf O Hf Hf O O Hf Nb O O Nb Ce O O O Nb Ce O Ce O O O Nb O O O O O Ce O O O O", "tags": "10100011111111100111100011000101010111110011101110101110000000100111000011211211212212221111122212121121122211221111222221211221111121222221222111111111111111111111111111", "positions_angstrom": [[7.849, 5.236, 12.948], [4.009, 0.845, 6.0], [1.043, 2.919, 12.716], [4.506, 9.771, 6.115], [3.148, 3.468, 6.468], [2.521, 4.906, 7.064], [3.171, 4.811, 10.032], [9.087, 3.012, 9.53], [6.689, 6.346, 11.046], [8.124, 2.54, 13.1], [7.756, 10.514, 11.632], [0.91, 7.375, 12.922], [4.13, 5.958, 10.656], [10.212, 9.575, 12.13], [4.978, 3.436, 13.47], [4.399, 2.02, 8.36], [7.486, 9.611, 6.307], [5.1, 2.93, 9.54], [3.458, 3.317, 12.868], [1.694, 4.773, 10.635], [8.136, 7.965, 12.513], [7.993, 0.663, 6.165], [10.472, 0.589, 6.55], [8.596, 8.468, 5.892], [7.138, 6.662, 12.561], [5.809, 4.459, 9.288], [9.773, 7.464, 6.448], [3.448, 8.718, 5.404], [9.188, 4.302, 8.578], [2.117, 3.556, 13.773], [3.411, 1.947, 7.063], [7.59, 3.782, 12.223], [0.634, 7.739, 5.559], [0.613, 3.866, 11.46], [2.069, 1.305, 7.721], [9.279, 10.357, 14.65], [2.416, 9.399, 12.374], [8.728, 9.178, 11.617], [0.445, 5.944, 13.434], [8.052, 3.497, 10.688], [2.666, 6.396, 6.356], [0.243, 10.16, 8.946], [8.886, 8.669, 10.09], [6.061, 1.823, 10.283], [10.282, 5.062, 12.218], [9.349, 5.873, 6.375], [5.778, 9.743, 10.074], [1.054, 8.645, 11.946], [0.963, 8.114, 10.389], [8.902, 1.745, 8.444], [5.406, 0.34, 12.455], [9.834, 4.478, 7.089], [3.763, 3.341, 10.341], [6.219, 0.406, 11.071], [10.458, 2.856, 10.378], [1.863, 9.152, 7.244], [10.144, 7.732, 8.025], [6.03, 9.548, 5.534], [9.42, 3.087, 6.284], [0.948, 4.583, 7.238], [9.185, 1.55, 6.843], [3.348, 5.159, 8.421], [5.594, 6.032, 9.924], [7.209, 9.273, 7.87], [2.166, 7.961, 6.13], [5.127, 1.201, 17.16], [10.327, 8.642, 9.344], [7.783, 2.684, 15.749], [1.078, 0.036, 7.606], [4.611, 9.432, 7.713], [5.838, 8.989, 8.668], [5.655, 7.423, 9.056], [1.545, 9.914, 18.817], [6.659, 6.401, 18.974], [2.544, 4.685, 24.414], [6.676, 4.589, 20.814], [9.258, 1.152, 20.525], [4.983, 1.176, 24.464], [10.673, 1.154, 19.054], [9.175, 4.654, 20.21], [2.579, 2.939, 22.457], [9.201, 8.151, 20.525], [2.543, 1.185, 24.41], [7.796, 8.18, 24.415], [10.716, 0.789, 16.945], [6.42, 4.679, 22.941], [1.172, 4.682, 22.939], [9.089, 6.428, 24.039], [1.393, 4.755, 20.778], [7.896, 2.8, 20.319], [3.912, 4.674, 20.684], [2.769, 6.452, 20.392], [5.785, 8.104, 17.075], [4.986, 4.678, 24.465], [6.42, 1.178, 22.942], [10.233, 1.181, 24.466], [11.02, 8.52, 16.861], [2.581, 9.93, 22.456], [4.019, 9.454, 18.175], [10.236, 4.68, 24.464], [7.65, 5.452, 16.343], [1.393, 8.159, 20.781], [10.552, 2.933, 22.649], [3.924, 3.265, 18.601], [8.506, 8.146, 16.303], [9.087, 9.928, 24.04], [10.557, 9.933, 22.651], [5.304, 2.928, 22.651], [8.007, 9.974, 20.343], [6.845, 3.471, 18.51], [7.83, 6.431, 22.455], [10.555, 6.431, 22.645], [3.95, 8.287, 20.622], [2.496, 9.305, 16.824], [6.694, 8.175, 20.832], [10.771, 4.752, 19.04], [9.086, 2.93, 24.041], [5.305, 9.927, 22.648], [7.832, 9.925, 22.458], [7.795, 4.682, 24.411], [2.545, 8.179, 24.408], [5.269, 4.778, 19.164], [2.581, 6.427, 22.452], [10.682, 8.217, 19.13], [4.914, 4.646, 14.581], [5.306, 6.428, 22.648], [1.169, 1.184, 22.941], [6.775, 1.208, 20.784], [3.914, 1.199, 20.366], [9.951, 4.58, 17.081], [2.924, 10.045, 20.364], [2.836, 2.879, 20.313], [10.237, 8.178, 24.461], [9.144, 2.545, 18.503], [1.172, 8.179, 22.936], [6.424, 8.177, 22.941], [3.836, 6.427, 24.037], [3.835, 2.93, 24.04], [4.985, 8.177, 24.465], [8.062, 6.423, 20.353], [3.837, 9.927, 24.039], [7.829, 2.928, 22.458], [7.792, 1.179, 24.411], [5.395, 8.052, 19.197], [9.194, 6.478, 16.426], [9.415, 6.633, 18.462], [2.877, 10.701, 15.537], [5.967, 10.102, 17.053], [4.156, 2.999, 16.449], [2.34, 3.001, 15.266], [5.333, 2.099, 14.416], [5.958, 3.691, 12.23], [8.213, 3.62, 17.165], [7.358, 0.94, 14.245], [5.986, 7.071, 13.623], [5.262, 6.582, 15.652], [1.251, 2.947, 18.898], [5.04, 4.934, 17.07], [1.411, 1.136, 20.76], [9.558, 9.961, 16.425], [1.399, 6.455, 18.824], [4.117, 6.474, 18.884], [3.456, 8.145, 15.495], [5.785, 9.922, 15.06], [9.996, 6.187, 14.731], [3.902, 9.889, 13.855], [7.72, 0.238, 16.62], [1.784, 5.163, 13.923], [9.396, 9.868, 18.666], [6.643, 9.761, 18.851]]}, "run_times": ["melt and quench of 2 cells with the learned potential PET-MAD, 64 runs (170 atoms): 2,594 to 6,460 s each on 4 vCPUs (AMD EPYC, Intel Xeon).", "r²SCAN relaxation, 128 runs (170 atoms): 470 to 13,228 s each on 16 vCPUs (AMD EPYC, Intel Xeon).", "HSE06 single point, 4 runs (170 atoms): 803 to 1,091 s each on 16 vCPUs (AMD EPYC)."]}